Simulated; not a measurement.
{"formula": "Mg8Pd2Pt", "space_group": "C2/m", "property": "orbital make-up of the electronic states", "method": {"name": "r²SCAN, with Löwdin's projections of the states", "program": "our DFT code", "known_error": "In our tests on 61 crystals, our DFT code and VASP agreed within 0.05 eV on a centre and 1 point on a share nine times in ten, but another choice of orbitals often changes a share by 10 to 60% of itself, and typically moves a centre by 0.1 eV, or by 0.3 for an early metal's d and 0.7 for a metal's p."}, "notes": ["Our DFT code projects the states on free atoms' orbitals, made orthogonal by Löwdin's method, and our own script averages over energy, so counts and shares are approximate.", "A shell's centre is the mean energy of the middle 80% of its filled states, over all its element's atoms, and its marks are the means around their 10% and 90% points. Its count includes its share of the bonds, so a formally empty shell has one too.", "Energies are from the Fermi level, and states are counted down to −12 eV. A shell may have gaps between its marks, so its centre is a mean and needn't be a level. Weight in a distant band can pull a mark far out, and the centre too.", "Densities of states are of both spins, and are converged to about 5%, except beside narrow peaks and in dips. Those at the Fermi level are averaged over about 0.1 eV, so beside a steep edge they take in its tail.", "These states are calculated without spin–orbit coupling, which would split Pt 5d."], "caution": "Some of these results are doubtful; see the notes after them.", "structure": {"cell": {"a": 15.009, "b": 4.516, "c": 6.452, "beta": 111.45}, "sites": [["Mg", "4i", 0.1072, 0, 0.439], ["Mg", "4i", 0.1654, 0, 0.9312], ["Mg", "4i", 0.3164, 0, 0.7431], ["Mg", "4i", 0.476, 0, 0.2276], ["Pd", "4i", 0.3143, 0, 0.3236], ["Pt", "2a", 0, 0, 0]], "relaxed_in": "r²SCAN", "starting_structure": "a calculated one from the Alexandria database"}, "values": {"filled_shells": {"Pd 4d": {"electrons_per_atom": 9.7, "centre_eV": -3.29, "lower_mark_eV": -4.0, "upper_mark_eV": -2.6}, "Pt 5d": {"electrons_per_atom": 9.5, "centre_eV": -3.37, "lower_mark_eV": -4.1, "upper_mark_eV": -2.5}}, "states_at_the_fermi_level_per_eV_per_atom": 0.32, "mean_states_per_eV_per_atom_in_ranges_from_the_fermi_level": {"−1.5 to 0 eV": 0.34, "−0.3 to 0 eV": 0.34, "0 to 0.3 eV": 0.33, "0 to 1.5 eV": 0.31}, "shares_at_the_fermi_level_percent": {"Pd 4d": 5, "Pt 5d": 4, "the rest": 91}, "states_at_the_fermi_level_per_eV_per_atom_of_its_element": {"Pd 4d": 0.09, "Pt 5d": 0.14}}, "ground_state": {"method": "r²SCAN", "program": "our DFT code", "energy_above_hull_meV_per_atom": 34, "magnetic_order": "none"}, "notes_on_the_results": {"notes": ["Within 1.5 eV of the Fermi level the density of states, per eV and atom and averaged over about 0.1 eV, is highest (0.38) at −0.90 eV. Within 1.5 eV of the Fermi level it is lowest (0.28) at −1.20 eV.", "The rest of the states lies in shells that aren't named, such as most elements' outer s, or in no orbital, as between the atoms. At the Fermi level it is so large that the named shells are a poor description. Most metals' empty p shells aren't projected on, so their neighbours' counts and shares take in part of that weight."]}, "run_times": {"this_property": ["Our DFT code, r²SCAN single point with density of states (11 atoms, 384 k-points, 2,475-point k-mesh for the density of states): 30 s on 16 vCPUs (AMD EPYC)."]}}